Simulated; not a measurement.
{"formula": "AgInTeS", "space_group": "Cc", "property": "point defect", "of": {"defect": "Te on S's site"}, "method": {"name": "DD-RSH-CAM supercell at one k-point, with the atoms held where r²SCAN+rVV10 left them after a search in PBEsol, and corrected for its size", "program": "VASP 6.6.1, with our DFT code for the band gap and the permittivities, and pydefect 0.10.1 for the correction"}, "notes": ["Charges from +2 to −2 were calculated, in a supercell of 48 atoms whose images lie 11.4 Å apart. There, at one mean-value k-point, away from Γ, VASP relaxed 15 defect structures with PBEsol, and then, with r²SCAN+rVV10, the best at each charge that the defect held. A relaxation stops, often at its first step in the second functional, once it is predicted to gain under 4 meV more in the first or 8 meV in the second, and that gain is counted. One that runs out of steps may have up to 50 meV left. The size correction (after Kumagai and Oba) uses a static permittivity of 10.8 to 12.1 by axis.", "An electron that might trap itself beside it wasn't sought. Only the nearest neighbours are listed, so longer bonds may be left out.", "The remaining notes are on the crystal's structure and ground state.", "r²SCAN+rVV10 puts Cu's and Ag's filled d levels too high, so such a compound's gap is typically 0.6 to 1.1 eV too narrow, and can close."], "values": {"host_band_gap_eV": 1.44, "stable_charges": [0], "transition_levels": []}, "structure": {"cell": {"a": 8.691, "b": 8.729, "c": 7.32, "beta": 124.99}, "sites": [["Ag", "4a", 0, 0.1568, 0], ["In", "4a", 0.0345, 0.3861, 0.5001], ["Te", "4a", 0.1433, 0.1172, 0.7469], ["S", "4a", 0.1464, 0.3856, 0.2531]], "relaxed_in": "r²SCAN+rVV10", "starting_structure": "a calculated one from the Open Quantum Materials Database"}, "ground_state": {"method": "r²SCAN+rVV10", "program": "our DFT code", "energy_above_hull_meV_per_atom": 34, "magnetic_order": "none"}, "repeats": [{"of": "the study of a defect in DD-RSH-CAM", "report": ["Our DFT code repeated one DD-RSH-CAM run for each charge that counts, on the structure that was picked from VASP's runs, with its own PAW files. Counting from the valence-band top, it has no level in the gap. VASP's values are in brackets. The gap, the step from the supercell's k-point to the true valence-band top and the permittivity weren't repeated. Our DFT code's orbitals weren't examined, so VASP's runs decide which states count.", "VASP finds no donor level, and the states that our DFT code repeated give none. VASP finds no acceptor level, and the states that our DFT code repeated give none."], "run_times": {"this_calculation": ["Our DFT code, DD-RSH-CAM single point, 3 runs (48 atoms, 1 k-point): from 4.3 min to 32 min (spin-polarised, charged cell) on 16 vCPUs, summing to 45 min.", "pydefect, finite-size charge corrections: 2 s on 4 vCPUs (Intel Xeon).", "Our DFT code, r²SCAN+rVV10 single point with band energies (8 atoms, 80 k-points, bands at 26 k-points): 20 s on 4 vCPUs (Intel Xeon).", "Together these used 12 vCPU-hours."]}}], "notes_on_the_results": {"notes": ["VASP then ran DD-RSH-CAM on two of the defect's structures and on the perfect cell, with the atoms held. Those are the states that were stable in r²SCAN or might become so, and the hybrid hasn't tested any other charge. The valence-band top is the perfect cell's highest level, moved by r²SCAN's step from its k-point to the true top, and the gap of 1.4 eV is DD-RSH-CAM's by our DFT code. These values leave out spin–orbit coupling, which narrows the ground state's gap by 0.05 eV. DD-RSH-CAM's share of exact exchange falls from 100% at short range to 12% at long range, which is the inverse of the crystal's electronic permittivity, and is half way between at 0.4 Å.", "The defect is neutral at every Fermi level, with no level found in the gap. No positive state was found to be stable in the gap (though the crossing (+1/0) lies only 0.04 eV inside the valence band). No negative state was found to be stable in the gap.", "Counting from the valence-band top, the study from r²SCAN+rVV10's energies, in HSE06's gap of 1.2 eV, has no level in the gap.", "At a charge of 0, it has 2 Ag at 2.73 to 2.77 Å and 2 In at 2.78 Å, where S had 2 In at 2.50 Å and 2 Ag at 2.52 to 2.55 Å."], "on_the_method": {"known_error": "This sort of defect wasn't checked systematically, but donors' levels deeper than 0.1 eV were 0.4 eV from measured ones on average, and anion vacancies' 0.2 eV."}}, "run_times": {"this_property": ["Our DFT code, r²SCAN DFPT permittivity and Born charges with their ground state (8 atoms, 180 k-points, further k-points of its own for the field's response): 2.2 min on 16 vCPUs (AMD EPYC).", "Our DFT code, RPA@r²SCAN dielectric matrix at one q-point with its ground state (8 atoms, 4 k-points, 949 empty bands, 150 eV screening cutoff): 39 s on 16 vCPUs (Intel Xeon).", "Our DFT code, DD-RSH-CAM single point (8 atoms, 75 k-points): 1.7 min on 16 vCPUs (AMD EPYC).", "Our DFT code, DD-RSH-CAM's screened stand-in single point with band energies (8 atoms, 75 k-points, bands at 1 k-point): 1.9 min on 16 vCPUs (AMD EPYC).", "Our DFT code, r²SCAN single point, 2 runs (8 atoms): 7 s (45 k-points) and 15 s (180 k-points) on 4 vCPUs (AMD EPYC).", "Our DFT code, r²SCAN single point with band energies (8 atoms, 5×5×5 k-mesh, bands at 171 k-points): 21 s on 16 vCPUs (AMD EPYC).", "Our DFT code, r²SCAN single point with band energies (8 atoms, 5×5×5 k-mesh, bands at 5 k-points): 23 s on 4 vCPUs (AMD EPYC).", "Our DFT code, HSE06 single point with band energies (8 atoms, 75 k-points, bands at 1 k-point): 2.2 min on 16 vCPUs (AMD EPYC).", "Our DFT code, HSE06 single point (8 atoms, 75 k-points): 1.8 min on 16 vCPUs (AMD EPYC).", "Our DFT code, r²SCAN single point with band energies (8 atoms, 80 k-points, bands at 4 k-points): 12 s on 4 vCPUs (AMD EPYC).", "Our DFT code, r²SCAN DFPT Γ-point phonons, permittivity and Born charges with their ground state (8 atoms, 180 k-points, further k-points of its own for the field's response): 2.6 min on 16 vCPUs (AMD EPYC).", "pydefect, finite-size charge corrections, 14 runs: 2 s each on 4 vCPUs (Intel Xeon), summing to 28 s.", "Its runs, timed or not, include those on the perfect crystal, and the semilocal search for the defect's structures."]}}